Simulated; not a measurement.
{"formula": "MgHgCd2S4", "space_group": "I-42m", "property": "point defect", "of": {"defect": "Mg vacancy"}, "method": {"name": "r²SCAN+rVV10 supercell at one k-point, searched from several starting structures in PBEsol, corrected for its size, and set against HSE06's band edges", "program": "VASP 6.6.1, with our DFT code for the band edges and the permittivity, and pydefect 0.10.1 for the correction", "known_error": "This sort of defect wasn't checked systematically, but donors' levels deeper than 0.1 eV were 0.4 eV from measured ones on average, and anion vacancies' 0.6 eV; formation energies were 0.5 eV off for Schottky and Frenkel pairs, nearly all in halides, and a like calculation of neutral oxygen vacancies was 0.8 eV off."}, "notes": ["Charges from +4 to −2 were calculated, in a supercell of 48 atoms whose images lie 10.9 Å apart. There, at one mean-value k-point, away from Γ, VASP relaxed 40 defect structures with PBEsol, and then, with r²SCAN+rVV10, the best at each charge that the defect held. A relaxation stops, often at its first step in the second functional, once it is predicted to gain under 4 meV more in the first or 8 meV in the second, and that gain is counted. One that runs out of steps may have up to 50 meV left. The size correction (after Kumagai and Oba) uses a static permittivity of 9.7 to 10.7 by axis.", "The remaining notes are on the crystal's structure and ground state.", "The gap in r²SCAN+rVV10 is typically 20 to 30% too narrow, by our tests."], "caution": "Some of these results are doubtful; see the notes after them.", "structure": {"cell": {"a": 5.8, "c": 11.644}, "sites": [["Mg", "2a", 0, 0, 0], ["Hg", "2b", 0, 0, 0.5], ["Cd", "4d", 0, 0.5, 0.25], ["S", "8i", 0.2409, 0.2409, 0.1227]], "relaxed_in": "r²SCAN+rVV10", "starting_structure": "a calculated one from the Alexandria database"}, "values": {"host_band_gap_eV": 2.21, "stable_charges": [4, 2, 0, -2], "further_charges_may_be_stable": true, "transition_levels": [{"charges": "+4/+2", "above_valence_band_eV": 0.1, "below_conduction_band_eV": 2.11}, {"charges": "+2/0", "above_valence_band_eV": 0.73, "below_conduction_band_eV": 1.49}, {"charges": "0/-2", "above_valence_band_eV": 1.21, "below_conduction_band_eV": 1.0}], "formation_energy_with_fermi_level_at_valence_band_top_eV": {"+4": 0.24, "+3": 0.37, "+2": 0.45, "0": 1.9, "-2": 4.33}, "formation_energy_with_fermi_level_in_mid_gap_eV": 1.9, "growth_for_these_energies": {"favours_the_defect": "most", "chemical_potentials_from_elements_at_0_K_eV": {"Mg": -3.38}, "in_equilibrium_with": ["the phases into which the crystal would decompose, in its place", "solid MgS from the Materials Project", "solid MgS₂ (structure by analogy)"]}, "opposite_growth": {"chemical_potentials_from_elements_at_0_K_eV": {"Mg": -2.92}, "in_equilibrium_with": ["the phases into which the crystal would decompose, in its place", "elemental Hg", "solid HgS from the Materials Project", "solid MgS from the Materials Project"], "adds_to_formation_energy_eV": 0.47}}, "ground_state": {"method": "r²SCAN+rVV10", "program": "our DFT code", "energy_above_hull_meV_per_atom": 29, "magnetic_order": "none"}, "notes_on_the_results": {"notes": ["Aligned by the mean electrostatic potential, HSE06's valence-band top lies 0.38 eV below r²SCAN+rVV10's, and its conduction-band bottom 0.25 eV above r²SCAN+rVV10's, whose gap is 1.59 eV with the supercell's settings. These values leave out spin–orbit coupling, which hardly changes the ground state's gap. Unless it is said below, a deep level stays put while those edges move, so its depth changes by that edge's shift.", "The level (+4/+2) takes more than one electron at once, but there the charge +3 lies 0.03 eV higher, so near that a negative U isn't shown. The level (+2/0) takes more than one electron at once, and there the charge +1 lies at most 0.73 eV higher (which is what a free hole adds to the charge of 0), so the size of any negative U isn't known. The level (0/−2) takes more than one electron at once (negative U), and there the charge −1 lies 0.16 eV higher with its hole self-trapped (and its self-interaction taken out).", "At a charge of −2, its 4 nearest S (at first 2.44 Å away) move about 0.15 Å inwards. At a charge of 0, one S atom nearby moves 1.0 Å towards the site, and then has 1 S at 2.10 Å and 1 Cd at 2.55 Å, while one other S atom moves 0.9 Å. At a charge of +2, its 4 nearest S (at first 2.44 Å away) move about 0.55 Å inwards, and 4 atoms have between them formed 2 S–S bonds of 2.10 Å. At a charge of +4, one S atom nearby moves 2.1 Å, into the empty site, and then has 2 S at 1.99 to 2.11 Å, while one other S atom moves 1.9 Å towards the site, and 4 atoms have between them formed 3 S–S bonds of 1.99 to 2.11 Å.", "These energies put the crystal 29 meV per atom above its competing phases of other formulas, which is within the functional's error, so it is taken as level with them, which narrows the chemical potentials' range or fixes them.", "The following capture's numbers are only for information, and aren't settled, since one of its two states is never stable. At a charge of −1 the defect can capture an electron from the conduction-band bottom, which frees 1.16 eV. The atoms then move, by 7.9 amu^½ Å in mass-weighted distance, and give 0.63 eV to phonons, so the emission peaks at 0.53 eV. Of that relaxation, 0.16 eV is the correction for the cell's size, mostly for the ions' polarisation beyond it. The motion and its forces are only those within the cell. By the forces that set off that motion, the phonons' mean energy is 15 meV, and so the Huang–Rhys factor is 42. That makes the band 0.23 eV wide at half its height in the cold, and 0.43 eV at 300 K. The two states' parabolas cross 0.11 eV up, which is the classical barrier to capture without light. Any error in HSE06's gap passes into these energies. This capture is at the level (−1/−2), 1.05 eV above the valence-band top and 1.16 eV below the conduction-band bottom. That isn't among the levels above, since the state at a charge of −1 misses being stable by 0.16 eV where it comes nearest. In that state the hole traps itself. 70% of its orbital is on one S. The S's bond to Hg, of 2.48 Å, lengthens by 0.16 Å, and its 2 bonds to Cd, of 2.49 Å, lengthen by 0.07 Å. The S moves 0.49 Å relative to those neighbours.", "At a charge of 0 or above, the vacancy's holes can bond the anions around it in many ways. So further starting structures brought those anions together, or moved one towards the empty site. The most promising new structures, if any, were also relaxed in r²SCAN+rVV10, and count where it finds them clearly lower. A still lower one isn't ruled out. That near the valence-band top, and at so high a charge, (+4/+2) may not lie in the gap at all, given the error of the correction for the cell's size.", "With the Fermi level at the valence-band top, the formation energy is 3.28 eV at a charge of −1. By these runs that charge is never stable.", "With the Fermi level less than 0.05 eV below the conduction-band bottom its energy is below zero, so it would form until it had pushed the Fermi level back.", "The size correction reaches 1.9 eV, so the energy at a charge of +4 is less sure. The level (+4/+2) lies inside r²SCAN's own valence band, and would leave the gap if it moved with that edge to HSE06's. Only the nearest neighbours are listed, so longer bonds may be left out."]}, "run_times": {"this_property": ["Our DFT code, r²SCAN single point, 2 runs (8 atoms): 6 s (75 k-points) and 14 s (200 k-points) on 4 vCPUs (Intel Xeon 6975P-C).", "Our DFT code, r²SCAN single point with band energies, 3 runs (8 atoms): from 8 s (75 k-points, bands at 3 k-points) to 12 s (75 k-points, bands at 49 k-points) on 4 vCPUs, summing to 30 s.", "Our DFT code, HSE06 single point (8 atoms, 75 k-points): 26 s on 16 vCPUs (AMD EPYC).", "Our DFT code, r²SCAN DFPT Γ-point phonons, permittivity and Born charges with their ground state (8 atoms, 75 k-points, further k-points of its own for the field's response): 33 s on 16 vCPUs (AMD EPYC).", "pydefect, finite-size charge corrections, 44 runs: 2 to 6 s each on 4 vCPUs (AMD EPYC), summing to 2.2 min.", "Its runs, timed or not, include those on the perfect crystal, and any on an element, but not those behind its hull of competing phases."]}}